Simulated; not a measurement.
{"step": "Zr(C2H5)I3* + H* → ZrI3* + C2H6*", "face": "D0₂₃-ZrAl₃(110)", "about": "Part of a network of reactions for the thermal atomic layer deposition of ZrAl3 on itself. The slab was cut from the crystal at rev-vdW-DF2's lattice (a = 4.007, c = 17.296 Å), and is 8.6 Å thick, with its lowest 57% of atoms held and Al outermost. In rev-vdW-DF2 it had the lowest surface energy of 26 endings of 5 low-index faces that aren't polar, each in its smallest cell, at chemical potentials midway between those of the film's equilibria with its two neighbouring solids. In rev-vdW-DF2's tests of this slab with Cl, CO and an adatom, a finer k-mesh than the energies' moved an energy of adsorption by up to 0.03 eV (1.9%), a wider cell (where the site was the same) by 0.01 eV (0.7%), and more held layers by 0.05 eV (3.6%), where the percentages are of those energies' mean size. The film is taken to be this form of the crystal, though it may grow in another, or be amorphous.", "method": "Plane-wave PAW DFT in our DFT code. rev-vdW-DF2 made the structures and vibrations, from starts that learned potentials proposed, and r²SCAN+rVV10, optB88-vdW and RPBE are single points on those structures. optB88-vdW is close kin to rev-vdW-DF2, so their agreement shows little, and RPBE has no dispersion, so it binds large fragments too weakly. A star marks what is adsorbed. Each fragment is alone in its cell on a clean face, where a film that grows is crowded and rough. Energies are electronic, with no zero-point energy unless they say so. The slab is Al66Zr18, with its lowest 48 atoms held, in a cell of 1.47 nm² by 30 Å, with a dipole correction. Its k-mesh is 2×2 shifted for structures and 3×3 shifted for energies, which are extrapolated from a Gaussian smearing of 0.2 eV. Each energy had a search for lower electronic states. rev-vdW-DF2's also tested for a magnet, and the other methods have spin only where it found one. Wavenumbers are with the slab held still, so by the reduced mass the stretch of a bond to one of its atoms is too low, by up to about half where that atom is much the lighter. Reactants and products are each at their lowest found, and apart, from runs that aren't among those timed here. Atoms count as bonded within 1.22 times the sum of their covalent radii plus 0.1 Å, and hollows of different stacking aren't told apart.", "search": "The learned potential PET-MAD began 18 scans and 40 guesses with the bonds half made, and refined the lowest, which it also tried at 24 other places. Another learned potential climbed from 32 copies of the lowest tops. DFT tried 4 of the lowest paths, and a lower one may exist. Moves between sites and conformers are taken to be faster than the step. One calculator jumped between all these structures, which is the likely cause of any warning on its trajectory's energy.", "known_errors": ["Against 15 barriers of small molecules on Ru, Rh, Ir and NiAl, derived from measurements (three are those of functionals that match molecular beams, one of them RPBE), the mean absolute error was 0.41 eV (46% of the mean size) in rev-vdW-DF2, 0.50 (55%) in r²SCAN+rVV10, 0.35 (39%) in optB88-vdW and 0.16 (18%) in RPBE. On average rev-vdW-DF2 put the 7 from the gas 0.56 eV (77%) too low, the 5 splittings on the surface 0.29 eV (31%) too low and the 3 recombinations 0.28 eV (22%) too high. In rev-vdW-DF2, 29 differences between them of over 0.2 eV (0.87 on average) were 58% off, and 86% had the right sign. So rev-vdW-DF2 missed our pass mark (0.2 eV and 25%, with differences under 50% off and 85% right in sign). RPBE met it. Trends between faces are barely tested. No measured case had a halogen, a precursor or a large ligand, or was on Mo or a silicide.", "In all 26 whole reactions that were checked against tabulated enthalpies (of metal halides, carbonyls and RuO₄), all four methods put the way from the gaseous precursor to the film too far uphill, by a mean 1.6 to 1.9 eV a molecule (47% to 57% of the mean size). Their spread doesn't show this error, and how it's shared among the steps is unknown.", "A random 162 steps were searched again on PET-MAD alone, about three times as hard and from another seed. In rev-vdW-DF2 its top was over 0.1 eV lower (about 14% of a typical barrier) in 24, and that much higher in 11. Only 10 of the lower ones were converged saddles that lead to the products, and those were at most 0.5 eV lower.", "As a test of the program alone, VASP made r²SCAN+rVV10 single points on the same structures for 1099 steps of smaller fragments without spin. Its barriers differed from our DFT code's by a mean 0.004 eV (0.6% of their mean size), and by at most 0.03."], "outcome": "The top is a saddle that was converged on DFT's forces, with a negative curvature along its mode. DFT relaxations from its two sides gave the structures before and after it. Those could stop at 0.05 eV/Å, so either may be a shelf and no true minimum.", "top_above_the_reactants_eV": {"rev-vdW-DF2": 0.75, "r²SCAN+rVV10": 0.78, "optB88-vdW": 0.76, "RPBE": 0.58, "range": "0.20 eV, 28% of their mean size (0.03 eV without RPBE)"}, "reaction_energy_eV": {"rev-vdW-DF2": 0.09, "r²SCAN+rVV10": 0.16, "optB88-vdW": 0.06, "RPBE": -0.47, "range": "0.63 eV, 323% of their mean size (0.10 eV without RPBE)", "signs": "differ, but only by RPBE's"}, "rates": {"about": "By transition-state theory, at kT/h over the highest in free energy of the top and the two sides, with no tunnelling, diffusion or count of equivalent paths. Where two fragments meet, a constant is per site, and is to be multiplied by both coverages. The adsorbate's atoms vibrate harmonically on a rigid slab, with imaginary modes and those under 50 cm⁻¹ raised to that, which understates the entropy of what is loosely bound.", "°C": [200, 300, 400], "forward": {"rev-vdW-DF2_zero_point_change_to_the_top_eV": 0.0, "rev-vdW-DF2_prefactor_over_the_top_at_300_°C_per_s": "2.5e+13", "log10_rate_constant_per_s": {"rev-vdW-DF2": [5.4, 6.8, 7.8], "r²SCAN+rVV10": [5.1, 6.6, 7.6], "optB88-vdW": [5.3, 6.8, 7.8], "RPBE": [7.2, 8.3, 9.1], "range": [2.1, 1.7, 1.5], "range_without_RPBE": [0.3, 0.2, 0.2]}}, "backward": {"rev-vdW-DF2_zero_point_change_to_the_top_eV": -0.14, "rev-vdW-DF2_prefactor_over_the_top_at_300_°C_per_s": "1.8e+10", "log10_rate_constant_per_s": {"rev-vdW-DF2": [4.6, 5.6, 6.3], "r²SCAN+rVV10": [5.1, 6.0, 6.7], "optB88-vdW": [4.3, 5.3, 6.1], "RPBE": [0.6, 2.2, 3.4], "range": [4.5, 3.8, 3.3], "range_without_RPBE": [0.8, 0.7, 0.6]}}}, "in_rev-vdW-DF2": {"apart": {"Zr(C2H5)I3*": "Zr to 4 Al and 1 Zr; C to 1 Al; I to 1 Al (×3)", "H*": "H to 2 Al", "ZrI3*": "Zr to 5 Al; I to 1 Al (×3)", "C2H6*": "no bond to the slab"}, "along_the_path": {"before": {"eV_against_the_top_on_the_structures_mesh": -0.37, "parting_Zr1–C2_Å": 2.28, "forming_C2–H12_Å": 2.29, "bonded": "Zr to 3 Al and 1 Zr; I to 2 Al; I to 1 Al (×2); H to 1 Al"}, "top": {"eV_against_the_top_on_the_structures_mesh": 0.0, "parting_Zr1–C2_Å": 2.45, "forming_C2–H12_Å": 1.51, "bonded": "Zr to 4 Al and 1 Zr; I to 2 Al; I to 1 Al (×2); H to 1 Al"}, "after": {"eV_against_the_top_on_the_structures_mesh": -0.67, "parting_Zr1–C2_Å": 4.78, "forming_C2–H12_Å": 1.1, "bonded": "Zr to 4 Al and 1 Zr; I to 1 Al (×3)"}}, "at_the_top": {"bonds_to_the_slab_Å": {"Zr1–Al(s)": [2.81, 3.16, 3.24, 3.5], "Zr1–Zr(s)": [3.18], "I9–Al(s)": [2.74, 3.23], "I10–Al(s)": [2.8], "I11–Al(s)": [2.74], "H12–Al(s)": [1.93]}, "own_bonds_Å": {"Zr1–C2": 2.45, "C2–C5": 1.52, "Zr1–I9": 3.06, "Zr1–I10": 2.92, "Zr1–I11": 3.06, "Zr1–H12": 1.91}, "bader_charge_e": -1.24, "bader_charges_e": {"Zr1": 1.4, "C2": -0.26, "C5": 0.03, "I9": -0.65, "I10": -0.62, "I11": -0.67}, "work_function_eV": {"clean": 4.21, "with_it": 4.23}, "d_band_centre_of_the_bonded_atoms_when_clean_eV": 1.24, "largest_move_of_a_slab_atom_Å": 0.15, "wavenumbers_cm-1": "900i 21 27 38 57 62 70 81 84 94 96 110 117 134 151 163 213 297 317 565 783 886 957 990 1122 1204 1359 1366 1434 1441 1650 2842 2915 2977 2988 3010", "structure_Å": "Zr1 0.00 0.00 1.64; C2 1.95 0.35 3.09; H3 1.20 0.32 3.91; H4 2.24 1.39 2.92; C5 3.15 -0.51 3.45; H6 3.89 -0.53 2.63; H7 3.66 -0.13 4.35; H8 2.86 -1.56 3.64; I9 -0.35 2.92 2.50; I10 0.10 -2.76 2.60; I11 -2.85 -0.17 2.75; H12 1.89 -0.26 1.70; Zr(s) -0.65 -0.06 -1.47; Al(s) -1.22 2.38 -0.05; Al(s) -3.11 0.39 0.08; Al(s) 2.03 -0.65 -0.18; Al(s) -0.07 -2.67 -0.19; Al(s) 0.89 4.46 -0.07"}}, "run_times": ["a search for a fragment's poses with the learned potential PET-MAD (95 atoms): 696 s on 16 vCPUs (Intel Xeon).", "a search for a step's saddles with the learned potential PET-MAD (96 atoms): 3,350 s on 16 vCPUs (Intel Xeon).", "rev-vdW-DF2 search for a saddle and its ends in our DFT code, with the learned potential PET-MAD choosing the steps, 2 runs (96 atoms): 959 to 1,143 s each on 16 vCPUs (AMD EPYC, Intel Xeon).", "rev-vdW-DF2 relaxation of a slab in our DFT code (84 atoms): 34 s on 16 vCPUs (Intel Xeon).", "rev-vdW-DF2 single point on a slab in our DFT code, with a search for lower electronic states, 3 runs (84 to 96 atoms): 39 to 854 s each on 16 vCPUs (AMD EPYC, Intel Xeon).", "r²SCAN+rVV10 single point on a slab in our DFT code, with a search for lower electronic states, 2 runs (84 to 96 atoms): 148 to 402 s each on 16 vCPUs (AMD EPYC, Intel Xeon).", "optB88-vdW single point on a slab in our DFT code, with a search for lower electronic states, 2 runs (84 to 96 atoms): 39 to 56 s each on 16 vCPUs (AMD EPYC).", "RPBE single point on a slab in our DFT code, with a search for lower electronic states, 2 runs (84 to 96 atoms): 52 to 59 s each on 16 vCPUs (AMD EPYC, Intel Xeon).", "searches for saddles and their ends with a learned potential, and not DFT (96 atoms): 18 s on one shared H100.", "rev-vdW-DF2 force constants of an adsorbate by finite differences in our DFT code, 2 runs (96 atoms): 876 to 1,095 s each on 16 vCPUs (AMD EPYC, Intel Xeon)."]}